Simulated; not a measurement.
{"formula": "Ga2O3", "space_group": "R-3c", "property": "point defect", "of": {"defect": "Si on Ga's site"}, "method": {"name": "HSE06 supercell at one k-point, with the atoms relaxed from where r²SCAN left them after a search in PBEsol, and corrected for its size, with r²SCAN's changes of energy in a larger supercell of 190 atoms", "program": "VASP 6.6.1, with our DFT code for the band gap and the permittivities, and pydefect 0.10.1 for the correction", "known_error": "Twenty donors' levels were 0.13 eV from measured ones on average, but the eight deeper than 0.1 eV were 0.3 off and the worst 1.2; those tests had no larger supercell and no relaxation in the hybrid."}, "notes": ["Charges from +1 to −1 were calculated, in a supercell of 80 atoms whose images lie 10.0 Å apart. There, at one mean-value k-point, away from Γ, VASP relaxed ten defect structures with PBEsol, and then, with r²SCAN, the best at each charge that the defect held. A relaxation stops, often at its first step in the second functional, once it is predicted to gain under 4 meV more in the first or 8 meV in the second, and that gain is counted. One that runs out of steps may have up to 50 meV left. The size correction (after Kumagai and Oba) uses a static permittivity of 12.3 to 18.0 by axis.", "A DX centre isn't ruled out, since the search has missed that deep state of charge −1 in other such donors. Only the nearest neighbours are listed, so longer bonds may be left out.", "The remaining notes are on the crystal's structure and ground state.", "The measured crystal that matches it was made under high pressure, and may be only metastable at normal pressure.", "A real form can lie above another if it is made at high pressure or temperature. DFT can also misrank two forms, as r²SCAN puts rutile above anatase, and hcp Co above bcc.", "The gap in r²SCAN is typically 20 to 30% too narrow, by our tests."], "caution": "Some of these results are doubtful; see the notes after them.", "values": {"host_band_gap_eV": 4.62, "stable_charges": [1, 0], "further_charges_may_be_stable": true, "transition_levels": [{"charges": "+1/0", "above_valence_band_eV": 4.6, "below_conduction_band_eV": 0.02, "kind": "shallow donor"}]}, "measured": ["Measured on Ga2O3 (β, C2/m): defect level below the conduction band 30 meV, or 0.03 eV (for Si, shallow donor, temperature-dependent Hall effect).", "Measured on Ga2O3 (β, C2/m): defect level below the conduction band 31 meV (single crystal, for Si, donor, Si concentration 1.4e17 cm-3, temperature-dependent Hall effect).", "Measured on Ga2O3 (β, C2/m): defect level below the conduction band 0.031 eV (single crystal, for Si, donor, Si concentration 1.4e17 cm-3, temperature-dependent Hall effect).", "Measured on Ga2O3 (β, C2/m): defect level below the conduction band 30 meV, or 0.03 eV (for Si, donor, Ga site, temperature-dependent Hall effect).", "Measured on Ga2O3 (β, C2/m): defect level below the conduction band 30 meV (for Si, shallow donor, temperature-dependent Hall effect)."], "structure": {"cell": {"a": 4.985, "c": 13.441}, "sites": [["Ga", "12c", 0, 0, 0.1446], ["O", "18e", 0.3036, 0, 0.25]], "relaxed_in": "r²SCAN", "starting_structure": "a measured one from the Crystallography Open Database"}, "ground_state": {"method": "r²SCAN", "program": "our DFT code", "energy_above_hull_meV_per_atom": 18, "magnetic_order": "none"}, "notes_on_the_results": {"notes": ["VASP then relaxed the perfect cell and two of the defect's structures in HSE06, on the same lattice. The perfect cell's atoms hardly moved. The valence-band top is the perfect cell's highest level, moved by r²SCAN's step from its k-point to the true top, and the gap of 4.6 eV is HSE06's by our DFT code.", "With r²SCAN, VASP also relaxed the states that are stable or nearly so in a larger supercell, of 190 atoms whose images lie 13.3 Å apart, and corrected them likewise. That changed their energies by −0.04 eV at +1. HSE06 wasn't run in that cell, and its energies at those charges are given the same changes.", "As the Fermi level rises through the gap, the defect's charge goes from +1 to 0. (+1/0) is shallow: no deeper state of its electron was found, and a hydrogen-like model with a calculated band mass of 0.26 free-electron masses binds it by roughly 0.018 eV. No negative state was found to be stable in the gap.", "Counting from the valence-band top, the study from r²SCAN's energies, in the same gap, has (+1/0) shallow, about 0.018 eV from the conduction-band bottom by a hydrogen-like model.", "At a charge of +1, it has 6 O at 1.77 to 1.90 Å, where Ga had 6 O at 1.92 to 2.08 Å.", "In HSE06 some of the charge is in a band at a charge of 0, so that state is left out.", "The defect's own relaxation in HSE06 gained 0.01 eV at +1.", "These further numbers aren't settled. A state at a charge of 0 isn't counted, since some of the charge is in a band. If it is counted, then by HSE06's own states, at +1 and 0, (+1/0) lies 0.85 eV inside the conduction band. The energy of so spread an electron depends on the cell. At its one k-point, the perfect crystal's lowest empty level lies 1.21 eV above the conduction-band bottom, and the electron gains up to 0.17 eV by exchange with itself.", "A shallow level's depth isn't the hybrid's own, since the model takes its mass and permittivity from the study in r²SCAN. HSE06 often makes so wide a gap too narrow, by a few tenths of an eV or, in the widest, by over 2 eV, so levels may lie further from one edge or both than is given, and one just inside the true gap may be missed.", "The remaining notes are on the crystal's structure and ground state.", "The crystal lies 18 meV per atom above another structure of this formula, a measured one (COD 2004987) in space group C2/m."]}, "run_times": {"this_property": ["Our DFT code, r²SCAN single point (10 atoms, 98 k-points): 4 s on 4 vCPUs (AMD EPYC).", "Our DFT code, HSE06 single point with band energies (10 atoms, 4×4×4 k-mesh, bands at 1 k-point): 14 s on 16 vCPUs (AMD EPYC).", "Our DFT code, r²SCAN single point with band energies (10 atoms, 6×6×6 k-mesh, bands at 4 k-points): 6 s on 4 vCPUs (AMD EPYC).", "Our DFT code, r²SCAN DFPT Γ-point phonons, permittivity and Born charges with their ground state (10 atoms, 98 k-points, 98-point k-mesh for the density and further k-points of its own for the field's response): 11 s on 16 vCPUs (AMD EPYC).", "pydefect, finite-size charge corrections, 13 runs: 2 to 3 s each on 4 vCPUs (Intel Xeon), summing to 27 s.", "Its runs, timed or not, include those on the perfect crystal, and the semilocal search for the defect's structures."]}}